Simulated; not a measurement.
{"formula": "K2SnCl4", "space_group": "Cmmm", "property": "refractive index and optical absorption", "method": {"name": "r²SCAN+rVV10 by independent particles, moved to HSE06's gap, without excitons, local fields, phonons or spin–orbit coupling", "program": "dft", "known_error": "In our tests on 54 crystals with direct gaps over 1.2 eV, it missed the refractive index measured below the gap by 3% on average, while Abbe numbers were about a quarter too high, and absorption near the edge was often only half the measured."}, "notes": ["The onsets share the error of HSE06's gap. In our tests on 31 oxides and halides of Zn, Cd, Ga, In, Ge, Sn or Sb, HSE06's gap was nearly always narrower than the measured one, by 0.55 eV on average.", "If this is a halide perovskite, its gap with the coupling is far too narrow: in our tests by 0.5 eV with germanium, and in static cubic cells by 1.1 to 2.1 with tin and 1.5 with lead.", "Coordinates of k are in the reciprocal axes of the conventional cell.", "The remaining notes are on the crystal's structure and ground state.", "The crystal lies 48 meV per atom above another structure of this formula, one built by analogy with a form of K₂SrCl₄, in space group Cc.", "The gap of a halide in r²SCAN+rVV10 is typically 25 to 35% too narrow, by our tests."], "values": {"refractive_index_at_long_wavelengths": 1.73, "electronic_permittivity": 3.01, "refractive_index_at_589_nm": 1.78, "refractive_index_at_589_nm_by_polarisation": {"along a": 1.76, "along b": 1.79, "along c": 1.81}, "birefringence_at_long_wavelengths": 0.043, "birefringence_at_589_nm": 0.047, "abbe_number": 20, "onset_of_direct_absorption_at_1_per_μm_eV": 4.12, "onset_above_band_gap_eV": 0.41, "onset_of_direct_absorption_at_10_per_μm_eV": 4.83, "direct_absorption_at_589_nm_per_μm": 0, "efficiency_of_an_ideal_solar_cell_0.5_μm_thick_by_direct_absorption_percent": 0.0}, "structure": {"cell": {"a": 8.923, "b": 12.428, "c": 4.285}, "sites": [["K", "4e", 0.25, 0.25, 0], ["Sn", "2c", 0.5, 0, 0.5], ["Cl", "4g", 0.2855, 0, 0], ["Cl", "4j", 0, 0.2723, 0.5]], "relaxed_in": "r²SCAN+rVV10", "starting_structure": "a calculated one from the Alexandria database"}, "ground_state": {"method": "r²SCAN+rVV10", "program": "dft", "energy_above_hull_meV_per_atom": 48, "magnetic_order": "none"}, "notes_on_the_results": {"notes": ["Every transition is moved up by 0.60 eV, which makes the least direct gap 4.12 eV, as in HSE06. The band gap in HSE06 is 3.71 eV, and without phonons nothing is absorbed between the two.", "The transition across r²SCAN+rVV10's least direct gap, at the zone-boundary point k = (0.5, 0.5, 0), is weak: its Kane energy 2|p|²/m is 0.83 eV, as a mean over polarisations (2.2 along a, 0.33 along b and 0.00 along c). The first transition at that point whose mean Kane energy is 1 eV or more lies 1.33 eV higher.", "Some polarisation reaches 1 per μm at 4.12 eV, and at 4.77 eV all of them do, a spread of 0.65 eV. By axis, it is first reached at 4.12 eV along a, 4.13 eV along b and 4.77 eV along c.", "Up to 11 eV, the mean ε₂, smoothed by 0.1 eV, has peaks of 0.77 at 4.3 eV, 4.9 at 5.2 eV and 6.9 at 7.2 eV."]}, "run_times": {"this_property": ["HSE06 single point with band energies (7 atoms, 45 k-points, bands at 5 k-points): 14 s on 16 vCPUs (Intel Xeon).", "r²SCAN+rVV10 single point with independent-particle optics (7 atoms, 80 k-points, 20-point k-mesh for the optics, 72 bands, k·p interpolation between the k-points): 63 s on 4 vCPUs (Intel Xeon).", "r²SCAN+rVV10 single point with independent-particle optics (7 atoms, 80 k-points, 1 k-point for the optics, 20 empty bands): 33 s on 4 vCPUs (Intel Xeon).", "Together these used 10 vCPU-minutes."]}}